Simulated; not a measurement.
{"title": "SiHCl₃(g) → SiHCl₂* + Cl*, at the two atoms of one dimer (bare Ge and bare Si) on otherwise H-covered Ge(001)-2×1", "sort": "dissociative adsorption", "process": "epitaxy on Ge from the vapour, or its doping, pretreatment or contamination", "equation": "SiHCl₃(g) → SiHCl₂* + Cl*", "surface": "H-covered Ge(001)-2×1: rows of dimers, eight to a cell. Each dangling bond bears H, except at the reacting site. The site is the two atoms of one dimer (Ge and Si), which are bare. What it costs to uncover a site isn't counted. In the equation, * marks a group on the surface.", "molecules": ["trichlorosilane"], "series": [{"series": "dissociative adsorption, as the site's atoms change (reaction: SiHCl₃(g) → SiHCl₂* + Cl*; crystal: Ge; face: (001)-2×1; cover of the other sites: H; site: the two atoms of one dimer)", "what_changes": "the site's atoms", "here": "at the two atoms of one dimer (bare Ge and bare Si)"}, {"series": "dissociative adsorption, as the reaction changes (crystal: Ge; face: (001)-2×1; cover of the other sites: H; at the two atoms of one dimer (bare Ge and bare Si))", "what_changes": "the reaction", "here": "SiHCl₃(g) → SiHCl₂* + Cl*"}], "method": {"slab": "The slab has 7 atomic layers, and was built at the bulk's r²SCAN+rVV10 lattice constants. Its lowest two layers are held, as is the underside's ending of H. The top's reconstruction and cover were chosen, and weren't tested against others. For this record DFT relaxed all but the 64 held atoms of the slab's 158 (Ge₁₁₁SiH₄₆), in a periodic cell of 16.00 by 16.00 Å at 90° (2.56 nm²) that is 27.5 Å high.", "dft": "Plane-wave PAW DFT in our DFT code, with a cutoff of 510 eV (around which the plane waves fade out), the single k-point (0.25, 0.25), Gaussian smearing of 0.02 eV and a dipole correction. Each gas is one molecule in a box, at the same cutoff. Structures were converged on r²SCAN+rVV10's own forces, to 0.03 eV/Å unless a doubt says otherwise, by our optimiser, in which a learned potential only chooses the next point. Each energy is then a single point with a search for lower electronic states, magnetic ones included. The values in HSE06-D3(BJ), rev-vdW-DF2 and RPBE are such single points on r²SCAN+rVV10's structures, and not those methods' own minima or saddles. RPBE has no dispersion term, so can put a state that dispersion binds, as it does a large adsorbed molecule, far too high.", "search": "Paths were searched with the potential PET-MAD (PET-MAD-S 1.6, learned from r²SCAN without spin), with D3(BJ) added. From 2 choices of reacting atoms it relaxed 109 poses with the bonds half made, tried to climb from 18 of them to saddles, and drove the bonds from 10 other starts, and found 7 paths, repeats included. The choices were of these sorts: SiHCl₂ goes to the Ge atom and Cl to the Si atom; SiHCl₂ goes to the Si atom and Cl to the Ge atom. 2 of the lowest paths were then tried in DFT. The record gives one that runs downhill from the gas if there is one, and otherwise the lowest, preferring those without side reactions. Each saddle has a negative curvature in DFT, and was followed down on both sides. A lower path, or another reaction altogether, may exist. Any barrier between the gas and the path's start wasn't searched for in DFT.", "clusters": "A value “on a cluster” is the slab's in HSE06-D3(BJ), plus the named method's less HSE06-D3(BJ)'s on H13Cl3Ge8Si2, which is cut from each structure around the reacting atoms, with H on its 12 cut bonds. A gas is its own cluster. Those runs are our DFT code's, all-electron and scalar-relativistic, with the functionals in x2c-TZVPPall with added diffuse functions, and with no counterpoise correction. Whatever the cluster leaves out, such as most of a molecule's binding by dispersion, stays the hybrid's. As a test of the cut, the change from r²SCAN+rVV10 to HSE06-D3(BJ) in the barrier differs by 0.08 eV between cluster and slab, or 27% of that value.", "zero_point_terms": "They are harmonic, from the vibrations of 11 atoms at and around the reacting bonds, with all the others held. Each is for r²SCAN+rVV10's own states, and needn't suit a method whose value is between others.", "warnings": "The optimiser's points go through the program's interface for dynamics, which can warn of a trajectory's energy whenever the search jumps to an unrelated structure. A real change of electronic state at a given structure shows against its single point, and is then listed as a doubt."}, "known_errors": ["This sort of step missed our check against measurements. Against 3 measured activation energies of hydrides' and HCl's sticking on Si(001) and Ge(001), with zero-point terms added and the lowest of our mechanisms for each, r²SCAN+rVV10 was off by 0.33 eV on average (98% of their mean size), and too low in each. On the same structures the error was 0.26 eV (77%) in HSE06-D3(BJ), 0.21 eV (62%) in rev-vdW-DF2, 0.19 eV (57%) in RPBE. An apparent activation energy of sticking is only a rough measure of the saddle's energy from the gas.", "In 94 random steps of this kind, a second search with two to four times the tries found a path more than 0.1 eV lower, or one with no barrier, in 6, where barriers averaged 1.0 eV. Six slower ones hadn't ended, and neither search can find a mechanism that wasn't among its routes.", "On our structures, mostly of non-metals, VASP's single points repeated 133 of r²SCAN+rVV10's barriers to 0.008 eV on average (1% of their mean size), and 159 reaction energies to 0.012 eV (1%). A finer k-mesh moved such values by under 0.01 eV on average (under 1%), and by 0.17 eV at most.", "Energies are electronic ones, extrapolated to no smearing, with no zero-point, thermal or entropy terms and no spin–orbit coupling. They hold for this slab and coverage, and the slab's size wasn't varied for this case."], "reacting_bonds": {"site_and_mechanism": "SiHCl₂ goes to the Ge atom and Cl to the Si atom", "bonds_to_form": ["Si159–Ge11", "Cl160–Si12"], "bonds_to_break": ["Si159–Cl160"]}, "outcome": "One saddle was found on the path.", "values": [{"quantity": "barrier", "definition": "The energy of the saddle less that of the adsorbed complex. The path itself starts 0.06 eV above the latter, and no barrier between those two was calculated.", "eV": {"r²SCAN+rVV10": 0.28, "HSE06-D3(BJ)": 0.34, "rev-vdW-DF2": 0.34, "RPBE": 0.17, "ωB97M-V on a cluster": 0.39}, "agreement": "The slab's 3 methods with dispersion span 0.06 eV, or 21% of r²SCAN+rVV10's value.", "zero_point_term_to_add_eV": {"r²SCAN+rVV10": -0.01}}, {"quantity": "saddle's energy from the gas", "definition": "The energy of the saddle less that of the reactants apart. It's negative where the saddle lies below the gas's level.", "eV": {"r²SCAN+rVV10": -0.14, "HSE06-D3(BJ)": -0.3, "rev-vdW-DF2": -0.05, "RPBE": 0.55, "ωB97M-V on a cluster": -0.21}, "agreement": "The slab's 3 methods with dispersion agree on the sign, and span 0.25 eV, or 179% of r²SCAN+rVV10's value. RPBE, without dispersion, has the opposite sign to r²SCAN+rVV10.", "zero_point_term_to_add_eV": {"r²SCAN+rVV10": 0.0}}, {"quantity": "reverse barrier", "definition": "The energy of the saddle less that of the path's end.", "eV": {"r²SCAN+rVV10": 1.98, "HSE06-D3(BJ)": 2.04, "rev-vdW-DF2": 1.76, "RPBE": 1.67, "ωB97M-V on a cluster": 2.06}, "agreement": "The slab's 3 methods with dispersion span 0.28 eV, or 14% of r²SCAN+rVV10's value.", "zero_point_term_to_add_eV": {"r²SCAN+rVV10": -0.02}}, {"quantity": "largest rise", "definition": "Each method's own largest rise from one state to a later one, between the reactants and the products, among the states that it calculated. In r²SCAN+rVV10 it's from the adsorbed complex to the saddle.", "eV": {"r²SCAN+rVV10": 0.28, "HSE06-D3(BJ)": 0.34, "rev-vdW-DF2": 0.34, "RPBE": 0.55, "ωB97M-V on a cluster": 0.39}, "agreement": "The slab's 3 methods with dispersion span 0.06 eV, or 21% of r²SCAN+rVV10's value.", "zero_point_term_to_add_eV": {"r²SCAN+rVV10": -0.01}}, {"quantity": "adsorption energy", "definition": "The energy of the adsorbed complex less that of the reactants apart. It's negative where the gas binds, before it reacts. Only places near the reacting sites were searched.", "eV": {"r²SCAN+rVV10": -0.43, "HSE06-D3(BJ)": -0.63, "rev-vdW-DF2": -0.4, "RPBE": 0.38, "ωB97M-V on a cluster": -0.6}, "agreement": "The slab's 3 methods with dispersion agree on the sign, and span 0.23 eV, or 53% of r²SCAN+rVV10's value. RPBE, without dispersion, has the opposite sign to r²SCAN+rVV10.", "zero_point_term_to_add_eV": {"r²SCAN+rVV10": 0.01}}, {"quantity": "reaction energy", "definition": "The energy of the path's end less that of the reactants apart. It's negative where the step releases energy. The product is the minimum in which this path ends, and may not be the lowest.", "eV": {"r²SCAN+rVV10": -2.12, "HSE06-D3(BJ)": -2.33, "rev-vdW-DF2": -1.81, "RPBE": -1.12, "ωB97M-V on a cluster": -2.27}, "agreement": "The slab's 3 methods with dispersion agree on the sign, and span 0.52 eV, or 25% of r²SCAN+rVV10's value. RPBE, without dispersion, has the same sign as r²SCAN+rVV10.", "zero_point_term_to_add_eV": {"r²SCAN+rVV10": 0.02}}, {"quantity": "reaction energy to the lowest product found", "definition": "The same equation's energy, to the lowest product of a separate search over sites and conformers, which a learned potential proposed and DFT relaxed. No path to that product was calculated. This case's series take this value. Its route or site, before it relaxed: SiHCl₂ goes to the Ge atom and Cl to the Si atom. In it Ge11 is bonded to Si159, Ge27, Ge23 and Si12; Si12 is bonded to Cl160, Ge28, Ge24 and Ge11; Si159 is bonded to H163, Cl162, Cl161 and Ge11; Cl160 is bonded to Si12.", "eV": {"r²SCAN+rVV10": -2.2, "HSE06-D3(BJ)": -2.42, "rev-vdW-DF2": -1.88, "RPBE": -1.11}, "agreement": "The slab's 3 methods with dispersion agree on the sign, and span 0.54 eV, or 25% of r²SCAN+rVV10's value. RPBE, without dispersion, has the same sign as r²SCAN+rVV10."}], "rate_constants": {"about": "log₁₀ of rates in s⁻¹ over one saddle at one site, by harmonic transition-state theory. Each takes its method's energies, and r²SCAN+rVV10's quantum vibrations of the atoms that the zero-point terms cover, with those under 50 cm⁻¹ raised to that. The spread is that of the methods with dispersion. It isn't the whole error, since tunnelling, other paths, anharmonic motion and the other atoms' entropy are left out. None is given where a barrier is too low for the theory, or from a molecule that the method binds by under 3kT. They haven't been checked against measurements, and aren't rates of growth or etching.", "tables": [{"of": "From the gas over the saddle. It's for a free site and an ideal gas at 1 Torr, and holds while adsorbed molecules mostly desorb again. None is given where they would mostly fill the site.", "rates": [{"celsius": 300, "log10_per_second": {"r²SCAN+rVV10": 1.5, "HSE06-D3(BJ)": 2.9, "rev-vdW-DF2": 0.7, "RPBE": -4.6, "ωB97M-V on a cluster": 2.1}, "spread_in_decades": 2.2}, {"celsius": 400, "log10_per_second": {"r²SCAN+rVV10": 1.5, "HSE06-D3(BJ)": 2.6, "rev-vdW-DF2": 0.8, "RPBE": -3.7, "ωB97M-V on a cluster": 2.0}, "spread_in_decades": 1.8}, {"celsius": 500, "log10_per_second": {"r²SCAN+rVV10": 1.4, "HSE06-D3(BJ)": 2.4, "rev-vdW-DF2": 0.9, "RPBE": -3.1, "ωB97M-V on a cluster": 1.9}, "spread_in_decades": 1.5}]}, {"of": "From the adsorbed complex over the saddle. The molecule can desorb instead, so this doesn't rank gases by how readily they react.", "rates": [{"celsius": 300, "log10_per_second": {"r²SCAN+rVV10": 9.3, "HSE06-D3(BJ)": 8.9, "rev-vdW-DF2": 8.8, "RPBE": null, "ωB97M-V on a cluster": 8.4}, "spread_in_decades": 0.9}, {"celsius": 400, "log10_per_second": {"r²SCAN+rVV10": 9.7, "HSE06-D3(BJ)": 9.3, "rev-vdW-DF2": 9.2, "RPBE": null, "ωB97M-V on a cluster": 8.9}, "spread_in_decades": 0.8}, {"celsius": 500, "log10_per_second": {"r²SCAN+rVV10": 10.0, "HSE06-D3(BJ)": 9.6, "rev-vdW-DF2": 9.6, "RPBE": null, "ωB97M-V on a cluster": 9.2}, "spread_in_decades": 0.8}]}, {"of": "Backwards from the path's end over the saddle.", "rates": [{"celsius": 300, "log10_per_second": {"r²SCAN+rVV10": -4.8, "HSE06-D3(BJ)": -5.3, "rev-vdW-DF2": -2.8, "RPBE": -2.1, "ωB97M-V on a cluster": -5.5}, "spread_in_decades": 2.7}, {"celsius": 400, "log10_per_second": {"r²SCAN+rVV10": -2.2, "HSE06-D3(BJ)": -2.6, "rev-vdW-DF2": -0.5, "RPBE": 0.1, "ωB97M-V on a cluster": -2.8}, "spread_in_decades": 2.3}, {"celsius": 500, "log10_per_second": {"r²SCAN+rVV10": -0.3, "HSE06-D3(BJ)": -0.6, "rev-vdW-DF2": 1.2, "RPBE": 1.7, "ωB97M-V on a cluster": -0.8}, "spread_in_decades": 2.0}]}]}, "notes": ["HSE06-D3(BJ)'s values, and those on a cluster that build on them, are less sure, since the program warned of the adsorbed complex (dispersion reference change)."], "states": {"about": "All of these are r²SCAN+rVV10's, unless a key names another method. An atom's number is its place in the cell, and a bonded neighbour is any atom within about 1.3 times the sum of the covalent radii, which at a saddle can be a mere contact. Energies count from the surface before the step, with any arriving gas far away. An imaginary wavenumber is from DFT's curvature along a direction that the optimiser's model gave, so its size is a lower limit. Stiff vibrations are the harmonic ones above 1300 cm⁻¹, of the atoms around the reacting bonds alone. Bader's charges are left out where their basins were doubtful, and on a slab with covalent bonds between like atoms, where their signs can mislead. Löwdin's are on another scale, and are too positive by the electrons that their orbitals miss, as their mean shows. A slab's gap and edges are those of the whole thin slab at its k-points, surface states and underside included, so they aren't the material's own. Those points omit Γ, so they can overstate even the slab's gap, and serve only to compare states. Where a molecule has no bound empty level, its LUMO is a state of its box. The dipole is the whole cell's, and is positive where its positive end is on top.", "in_order": [{"state": "the surface before the step", "is": "a minimum", "bonded_neighbours_Å": {"Ge11": "Si12 2.42, Ge23 2.52, Ge27 2.52", "Si12": "Ge28 2.38, Ge24 2.38, Ge11 2.42"}, "loewdin_charges_e": {"Ge11": -0.14, "Si12": 0.28, "mean of all atoms": 0.03}, "gap_eV": {"r²SCAN+rVV10": 1.11, "HSE06-D3(BJ)": 1.48}, "band_edges_from_the_vacuum_eV": {"r²SCAN+rVV10": {"highest_filled": -5.08, "lowest_empty": -3.97}, "HSE06-D3(BJ)": {"highest_filled": -5.24, "lowest_empty": -3.75}}, "dipole_e_Å": 0.13}, {"state": "the arriving gas", "is": "a molecule of SiHCl₃", "lengths_Å": {"Si159–Cl160": 2.03}, "stiff_vibrations_per_cm": [2303], "bonded_neighbours_Å": {"Si159": "H163 1.47, Cl162 2.03, Cl160 2.03, Cl161 2.03", "Cl160": "Si159 2.03"}, "loewdin_charges_e": {"Si159": 1.09, "Cl160": -0.22, "mean of all atoms": 0.07}, "homo_lumo_gap_eV": {"r²SCAN+rVV10": 7.45, "HSE06-D3(BJ)": 8.21}}, {"state": "the adsorbed complex", "is": "a minimum off the path, the lowest that was found with the gas whole, which may lie at another site", "energy_eV": -0.43, "lengths_Å": {"Si159–Cl160": 2.04, "Cl160–Si12": 3.2, "Si159–H153": 2.85}, "stiff_vibrations_per_cm": [2281], "bonded_neighbours_Å": {"Si12": "Ge28 2.39, Ge24 2.39, Ge11 2.43", "H153": "Ge9 1.54", "Si159": "H163 1.47, Cl162 2.02, Cl161 2.03, Cl160 2.04", "Cl160": "Si159 2.04"}, "loewdin_charges_e": {"Si12": 0.28, "H153": -0.04, "Si159": 1.05, "Cl160": -0.18, "mean of all atoms": 0.03}, "gap_eV": {"r²SCAN+rVV10": 1.22, "HSE06-D3(BJ)": 1.59}, "dipole_e_Å": 0.15}, {"state": "the path's start", "is": "a minimum", "energy_eV": -0.36, "lengths_Å": {"Si159–Ge11": 3.9, "Cl160–Si12": 2.91, "Si159–Cl160": 2.06}}, {"state": "the saddle", "is": "a saddle", "energy_eV": -0.14, "lengths_Å": {"Si159–Ge11": 3.01, "Cl160–Si12": 2.41, "Si159–Cl160": 2.17}, "angles_deg": {"Cl160–Si159–Ge11": 82, "Si159–Cl160–Si12": 105}, "imaginary_wavenumber_per_cm": 89, "stiff_vibrations_per_cm": [2294], "bonded_neighbours_Å": {"Ge11": "Si12 2.44, Ge27 2.49, Ge23 2.49", "Si12": "Ge24 2.39, Ge28 2.39, Ge11 2.44, Cl160 2.41", "Si159": "H163 1.46, Cl162 2.03, Cl161 2.07, Cl160 2.17", "Cl160": "Si159 2.17, Si12 2.41"}, "loewdin_charges_e": {"Ge11": -0.2, "Si12": 0.31, "Si159": 0.98, "Cl160": -0.07, "mean of all atoms": 0.03}, "gap_eV": {"r²SCAN+rVV10": 1.7, "HSE06-D3(BJ)": 2.09}, "dipole_e_Å": 0.1}, {"state": "the path's end", "is": "a minimum", "energy_eV": -2.12, "lengths_Å": {"Si159–Ge11": 2.38, "Cl160–Si12": 2.08, "Si159–Cl160": 4.46}, "stiff_vibrations_per_cm": [2212], "bonded_neighbours_Å": {"Ge11": "Si159 2.38, Si12 2.47, Ge27 2.45, Ge23 2.46", "Si12": "Cl160 2.08, Ge24 2.41, Ge28 2.41, Ge11 2.47", "Si159": "H163 1.48, Cl161 2.05, Cl162 2.06, Ge11 2.38", "Cl160": "Si12 2.08"}, "loewdin_charges_e": {"Ge11": -0.1, "Si12": 0.44, "Si159": 0.82, "Cl160": -0.23, "mean of all atoms": 0.03}, "gap_eV": {"r²SCAN+rVV10": 1.76, "HSE06-D3(BJ)": 2.15}, "dipole_e_Å": -0.07}]}, "structures": {"about": "Positions in Å of the reacting groups and the atoms that hold them, with the vacuum along +z. The slab is periodic in its plane, so two bonded atoms may be printed a cell apart. The minima and saddles are r²SCAN+rVV10's.", "the path's start": "Ge11 8.60 7.99 15.70; Si12 10.93 8.00 14.92; Ge23 8.13 6.10 14.11; Ge24 11.89 5.99 14.06; Ge27 8.13 9.90 14.13; Ge28 11.89 10.01 14.06; Si159 10.91 8.03 18.85; Cl160 12.41 7.99 17.42; Cl161 11.79 7.67 20.64; Cl162 10.06 9.87 18.84; H163 9.94 6.98 18.54", "the saddle": "Ge11 8.67 8.00 15.58; Si12 11.04 8.00 15.01; Ge23 8.12 6.07 14.10; Ge24 11.89 5.98 14.05; Ge27 8.11 9.93 14.12; Ge28 11.90 10.02 14.07; Si159 9.73 7.81 18.39; Cl160 11.63 7.92 17.34; Cl161 10.60 7.49 20.25; Cl162 8.84 9.62 18.64; H163 8.99 6.56 18.20", "the path's end": "Ge11 8.78 8.01 15.32; Si12 11.25 8.00 15.27; Ge23 8.12 6.01 14.05; Ge24 11.87 6.01 14.06; Ge27 8.13 10.01 14.06; Ge28 11.88 9.99 14.06; Si159 7.62 7.99 17.40; Cl160 12.07 7.99 17.17; Cl161 8.82 8.20 19.04; Cl162 6.26 9.54 17.39; H163 6.83 6.76 17.58"}, "run_times": ["relaxations with the learned potential PET-MAD and D3(BJ) (158 atoms): 51 s on 8 vCPUs (AMD EPYC).", "r²SCAN+rVV10 relaxation in our DFT code, with the learned potential PET-MAD choosing the steps, 9 runs (158 to 163 atoms): 135 to 530 s each on 16 vCPUs (AMD EPYC, Intel Xeon).", "r²SCAN+rVV10 single point in our DFT code, with a search for lower electronic states, 12 runs (158 to 163 atoms): 215 to 1,671 s each on 16 vCPUs (AMD EPYC, AMD EPYC 9755, AMD EPYC 9R45, Intel Xeon, Intel Xeon 6975P-C).", "search for the step's paths with the learned potential PET-MAD and D3(BJ) (163 atoms): 3,838 s on 16 vCPUs (AMD EPYC).", "r²SCAN+rVV10 relaxation of a molecule in our DFT code, with the learned potential PET-MAD choosing the steps (5 atoms): 15 s on 8 vCPUs (AMD EPYC).", "r²SCAN+rVV10 single point of a molecule in our DFT code, with a search for lower electronic states (5 atoms): 18 s on 8 vCPUs (AMD EPYC).", "r²SCAN+rVV10 search for saddles and their ends in our DFT code, with the learned potential PET-MAD choosing the steps (163 atoms): 1,940 s on 16 vCPUs (AMD EPYC).", "search for the lowest product with the learned potential PET-MAD and D3(BJ) (163 atoms): 218 s on 16 vCPUs (Intel Xeon).", "rev-vdW-DF2 single point in our DFT code, with a search for lower electronic states, 2 runs (158 to 163 atoms): 185 to 387 s each on 16 vCPUs (AMD EPYC, AMD EPYC 9755).", "RPBE single point in our DFT code, with a search for lower electronic states, 2 runs (158 to 163 atoms): 304 to 370 s each on 16 vCPUs (AMD EPYC 9755, Intel Xeon).", "HSE06-D3(BJ) single point in our DFT code, with a search for lower electronic states, 2 runs (158 to 163 atoms): 42 to 47 s each on one H100.", "ωB97M-V single point in our DFT code, with a search for lower electronic states (163 atoms): 126 s on one H100.", "rev-vdW-DF2 single point of a molecule in our DFT code, with a search for lower electronic states (5 atoms): 12 s on 8 vCPUs (AMD EPYC).", "RPBE single point of a molecule in our DFT code, with a search for lower electronic states (5 atoms): 7 s on 8 vCPUs (AMD EPYC).", "HSE06-D3(BJ) single point of a molecule in our DFT code, with a search for lower electronic states (5 atoms): 16 s on 8 vCPUs (AMD EPYC).", "a run of our DFT code that needed more memory, 2 runs (158 to 163 atoms): 569 to 893 s each on 16 vCPUs (AMD EPYC, Intel Xeon).", "rev-vdW-DF2 single points on 3 structures in our DFT code, with a search for lower electronic states (163 atoms): 792 s on 16 vCPUs (AMD EPYC).", "RPBE single points on 3 structures in our DFT code, with a search for lower electronic states (163 atoms): 564 s on 16 vCPUs (AMD EPYC).", "HSE06-D3(BJ) single points on 3 structures in our DFT code, with a search for lower electronic states (163 atoms): 130 s on one H100.", "r²SCAN+rVV10 force constants by finite differences in our DFT code, 4 runs (158 to 163 atoms): 982 to 3,310 s each on 16 vCPUs (AMD EPYC, Intel Xeon).", "r²SCAN+rVV10 force constants by finite differences in our DFT code (5 atoms): 65 s on 8 vCPUs (AMD EPYC).", "single points of a molecule or a capped cluster in HSE06-D3(BJ), ωB97M-V, r²SCAN+rVV10, in a triple-zeta basis, in our DFT code, 2 runs (5 to 21 atoms): 5 to 51 s each on 8 vCPUs (AMD EPYC, Intel Xeon).", "single points of a molecule or a capped cluster in HSE06-D3(BJ), ωB97M-V, r²SCAN+rVV10, in a triple-zeta basis, in our DFT code, 3 runs (26 atoms): 38 to 62 s each on 16 vCPUs (AMD EPYC, Intel Xeon 6975P-C)."]}